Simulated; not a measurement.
{"formula": "Ba2CaPt2", "space_group": "P4/mbm", "property": "relaxed structure and formation energy", "method": {"name": "r²SCAN", "program": "our DFT code", "known_error": "On alloys and other crystals with few anions or none in our tests, it missed measured formation enthalpies by 0.05 eV per atom and volumes by 1.5% on average. Its competing phases and elements may have used any of our builds. Put on one zero, their energies agreed within 0.13 meV per atom in nine of ten, but about one magnetic run in fifty ended in another state."}, "notes": ["A learned potential took the relaxation's first steps, and DFT finished it. No distortion of lower symmetry was looked for, except any that an order of spins or orbitals brings, so the crystal may be unstable against one.", "The values with spin–orbit coupling rest on a further run, with no atom moved. All the others leave it out. In our tests on six compounds, our DFT code and VASP differed by 0.01 eV per atom on average in the coupling's effect on the formation energy.", "The hull is built from a list of measured and predicted phases of these elements, in the same method. Most of those were relaxed by a learned potential and then loosely by DFT, which in a few left the potential's cell as it was.", "In our tests the cohesive energies of 22 transition metals missed by 0.4 eV per atom on average, and a compound carries its elements' errors in proportion.", "The states at the Fermi level are averaged over about 0.1 eV.", "The formation energy is relative to bcc Ba, fcc Ca and fcc Pt.", "Our list of phases has no other structure of this formula, so none was compared."], "values": {"formation_energy_eV_per_atom": -0.758, "energy_above_hull_meV_per_atom": 81, "cohesive_energy_eV_per_atom": 4.26, "band_gap_eV": 0.0, "states_at_fermi_level_per_eV_per_atom": 0.23, "unenhanced_sommerfeld_coefficient_mJ_per_K2_per_mol_of_atoms": 0.53, "density_g_per_cm3": 7.66, "volume_Å3_per_atom": 30.57, "magnetic_order": "none", "formation_energy_with_spin_orbit_eV_per_atom": -0.693, "band_gap_with_spin_orbit_eV": 0.0, "states_at_fermi_level_with_spin_orbit_per_eV_per_atom": 0.25, "dimensions_of_bonding": 3, "is_polar": false, "nearest_neighbours_Å": {"Ca–Pt": 3.15, "Ba–Pt": 3.16}, "neighbours": {"Ba": "6 Pt (2 at 3.16 and 4 at 3.38 Å), 1 Ba at 3.57 Å and 4 Ca at 3.86 Å", "Ca": "4 Pt at 3.15 Å and 8 Ba at 3.86 Å", "Pt": "2 Ca at 3.15 Å and 6 Ba (2 at 3.16 and 4 at 3.38 Å)"}, "shortest_distances_of_other_pairs_Å": {"Pt–Pt": 3.7}, "lowest_mixture_of_other_formulas": [{"formula": "Ba2Ca3Pt4", "space_group": "P2_1/c", "share_of_atoms": 0.6, "formation_energy_eV_per_atom": -0.916, "structure_is_from": "Alexandria"}, {"formula": "Ba2Pt", "space_group": "R-3m", "share_of_atoms": 0.4, "formation_energy_eV_per_atom": -0.723, "structure_is_from": "Alexandria"}], "energy_above_that_mixture_meV_per_atom": 81}, "structure": {"cell": {"a": 8.336, "c": 4.399}, "sites": [["Ba", "4g", 0.1513, 0.6513, 0], ["Ca", "2b", 0, 0, 0.5], ["Pt", "4h", 0.3432, 0.8432, 0.5]], "relaxed_in": "r²SCAN", "before_relaxation": {"source": "a calculated one from the Alexandria database", "space_group": "P4/mbm", "cell": {"a": 8.359, "c": 4.47}, "sites": [["Ba", "4g", 0.1546, 0.6546, 0], ["Ca", "2b", 0, 0, 0.5], ["Pt", "4h", 0.3497, 0.8497, 0.5]]}}, "notes_on_the_results": {"notes": ["No lower state came from starting with parallel spins.", "It has no gap, as the valence and conduction bands overlap, by at least 0.36 eV.", "With spin–orbit coupling it has no gap, as the valence and conduction bands overlap by at least 0.24 eV. Without it there is none, as they overlap by at least 0.36 eV. The two overlaps come from different k-points, so a change in them needn't all be the coupling's."]}, "run_times": {"relaxation_and_ground_state": ["The learned potential PET-MAD, first guess at the structure, which DFT may not use (10 atoms): 24 s on 4 vCPUs (Intel Xeon).", "Our DFT code, r²SCAN single point, 5 runs (10 atoms): from 11 s (108 k-points, spin-polarised, light settings) to 23 s (300 k-points) on 4 vCPUs, summing to 90 s.", "Our DFT code, r²SCAN relaxation (10 atoms, 160 k-points, 5 steps): 6 s on 16 vCPUs (AMD EPYC).", "Our DFT code, r²SCAN single point with band energies, 2 runs (10 atoms, 160 k-points): 15 s (bands at 84 k-points) and 24 s (bands at 268 k-points) on 16 vCPUs (Intel Xeon).", "Our DFT code, r²SCAN single point with band energies, 2 runs (10 atoms, 160 k-points, bands at 13 k-points): 9 to 14 s each on 4 vCPUs.", "Our DFT code, r²SCAN single point with density of states (10 atoms, 64 k-points, 512-point k-mesh for the density of states): 41 s on 4 vCPUs (Intel Xeon).", "Our DFT code, r²SCAN+SOC single point with density of states (10 atoms, 64 k-points, 512-point k-mesh for the density of states): 19 s on 16 vCPUs (Intel Xeon).", "Our DFT code, r²SCAN+SOC single point with band energies (10 atoms, 64 k-points, bands at 13 k-points): 12 s on 16 vCPUs (Intel Xeon).", "Together these used 32 vCPU-minutes."]}}